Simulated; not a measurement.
{"formula": "BeZnSi2P4", "space_group": "I-4", "property": "Seebeck coefficient against doping and temperature", "of": {"carriers": "electrons"}, "method": {"name": "Boltzmann equation at a constant relaxation time, on r²SCAN's bands with spin–orbit coupling", "program": "The DFT code and BoltzTraP2 26.3.1"}, "notes": ["BoltzTraP2 interpolated the bands from 483 k-points that symmetry leaves distinct, and misses further points near the edges by about 1 meV.", "Each mass is that of one parabolic band with as many electrons and the same conductivity or Seebeck coefficient.", "The values without an axis are for grains of all orientations side by side.", "While one sign of carrier conducts, the coefficient depends on how the relaxation time changes with energy, and not on its length. The second set of values has scattering in proportion to the density of states, which in doped crystals missed measurements by more, nearly always falling short, and sometimes had the wrong sign.", "The highest power factor is sought among the dopings of 10¹⁷ to 10²¹ per cm³ that give the coefficient the carriers' own sign, and leave the Fermi level within 0.5 eV of the gap.", "Doping only moves the Fermi level in the static crystal's bands, which is crude at 10²¹ per cm³. Phonon drag and polarons are left out, and whether the crystal can be so doped or so heated isn't calculated.", "The remaining notes are on the crystal's structure and ground state.", "The gap in r²SCAN is typically 20 to 30% too narrow, by our tests."], "caution": "Some of these results are doubtful; see the notes after them.", "structure": {"cell": {"a": 5.242, "c": 10.356}, "sites": [["Be", "2a", 0, 0, 0], ["Zn", "2c", 0, 0.5, 0.25], ["Si", "2b", 0, 0, 0.5], ["Si", "2d", 0, 0.5, 0.75], ["P", "8g", 0.2372, 0.2519, 0.8803]], "relaxed_in": "r²SCAN", "starting_structure": "a calculated one from the Open Quantum Materials Database"}, "values": {"net_doping_per_cm3": [1e+18, 1e+19, 1e+20, 1e+21], "seebeck_coefficient_microvolt_per_K": {"300 K": [-509, -313, -134, -37], "600 K": [-601, -403, -213, -73], "900 K": [-657, -460, -266, -107]}, "seebeck_coefficient_with_scattering_by_density_of_states_microvolt_per_K": {"300 K": [-457, -263, -96, -15], "600 K": [-548, -351, -165, -37], "900 K": [-601, -404, -212, -61]}, "seebeck_coefficient_by_axis_microvolt_per_K": {"a": {"300 K": [-508, -311, -132, -40], "600 K": [-601, -404, -215, -78], "900 K": [-661, -463, -270, -112]}, "c": {"300 K": [-512, -316, -137, -31], "600 K": [-600, -402, -211, -64], "900 K": [-651, -453, -259, -95]}}, "conductivity_over_relaxation_time_1e18_per_ohm_m_s": {"300 K": [0.077, 0.76, 7.2, 57], "600 K": [0.069, 0.69, 6.7, 56], "900 K": [0.064, 0.64, 6.2, 55]}, "conductivity_over_relaxation_time_by_axis_1e18_per_ohm_m_s": {"a": {"300 K": [0.075, 0.74, 6.9, 57], "600 K": [0.067, 0.67, 6.5, 57], "900 K": [0.063, 0.62, 6.1, 56]}, "c": {"300 K": [0.08, 0.8, 7.6, 58], "600 K": [0.073, 0.73, 7.1, 55], "900 K": [0.066, 0.66, 6.5, 52]}}, "undoped_seebeck_coefficient_microvolt_per_K": {"900 K": -88}, "undoped_seebeck_coefficient_with_scattering_by_density_of_states_microvolt_per_K": {"900 K": -335}, "undoped_seebeck_coefficient_by_axis_microvolt_per_K": {"a": {"900 K": -79}, "c": {"900 K": -106}}, "undoped_conductivity_over_relaxation_time_1e18_per_ohm_m_s": {"900 K": 0.0011}, "undoped_conductivity_over_relaxation_time_by_axis_1e18_per_ohm_m_s": {"a": {"900 K": 0.0011}, "c": {"900 K": 0.0012}}, "undoped_carriers_of_each_sign_per_cm3": {"900 K": 9800000000000000.0}, "fermi_level_above_the_conduction_band_bottom_eV": {"300 K": [-0.09, -0.03, 0.06, 0.28], "600 K": [-0.23, -0.11, 0.02, 0.27], "900 K": [-0.4, -0.22, -0.03, 0.25]}, "conductivity_mass_in_electron_masses": {"300 K": [0.37, 0.37, 0.39, 0.49], "600 K": [0.41, 0.41, 0.42, 0.5], "900 K": [0.44, 0.44, 0.45, 0.52]}, "seebeck_mass_in_electron_masses": {"300 K": [1.1, 1.1, 1.1, 1.2], "600 K": [1.1, 1.1, 1.2, 1.3], "900 K": [1.2, 1.2, 1.2, 1.3]}, "highest_power_factor_over_relaxation_time_1e10_W_per_m_K2_s": {"300 K": 13, "600 K": 35, "900 K": 63}, "doping_at_that_power_factor_per_cm3": {"300 K": 9e+19, "600 K": 3e+20, "900 K": 6e+20}, "seebeck_coefficient_at_that_power_factor_microvolt_per_K": {"300 K": -142, "600 K": -135, "900 K": -133}, "gap_of_these_bands_eV": 1.54}, "ground_state": {"method": "r²SCAN", "program": "dft", "energy_above_hull_meV_per_atom": 10, "magnetic_order": "none"}, "notes_on_the_results": {"notes": ["The bands have a gap of 1.54 eV, against a gap of 1.56 eV without spin–orbit coupling.", "Within 0.3 eV of their bottom, the conduction bands have minima at a point near k = (0.12, 0, 1) (4 valleys), at Γ (one valley, 0.01 eV higher) and at the zone-boundary point k = (0, 0, 1) (one valley, 0.17 eV higher). Here k is in the reciprocal axes of the conventional cell. Valleys with a barrier of under 15 meV between them count as one.", "The undoped values hang on the gap, and the coefficient above all on the assumption that electrons and holes have the same relaxation time. At 900 K they hold only for a perfect crystal, since a real one's defects can outnumber so few carriers. At 300 and 600 K the gap is too wide for the sums to give them."], "on_the_method": {"known_error": "In our only tests with gaps over 1 eV in r²SCAN, on three oxides and TiCoSb, whose gaps reach 2.2 eV, it fell short of all 14 measured coefficients, typically by a third."}}, "run_times": {"this_property": ["r²SCAN+SOC single point with band energies, 4 runs (8 atoms, 75 k-points): from 10 s (bands at 39 k-points) to 31 s (bands at 256 k-points) on 16 vCPUs (AMD EPYC), summing to 76 s.", "BoltzTraP2, band interpolation and Boltzmann transport (8 atoms, 16 bands, 483 irreducible k-points): 31 s on 4 vCPUs (AMD EPYC).", "BoltzTraP2, band interpolation and search for valleys (8 atoms, 16 bands, 483 irreducible k-points): 35 s on 4 vCPUs (AMD EPYC).", "Together these used 25 vCPU-minutes."]}}